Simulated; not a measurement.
{"molecule": "tBuF", "what": "The cross section and rate for the ionisation of tert-butyl fluoride by electrons, with its polarisability, in the gas", "formula": "C4H9F", "smiles": "CC(C)(C)F", "about": "Each species is calculated as one molecule in vacuum, in its lowest form found. Molecules are chosen to fill series, and some have never been made.", "series": ["The ions of tert-butyl halides, in the gas"], "method": {"structure": "The lowest form found of the neutral, a singlet, from starts that the learned potential OrbMol-v2 proposed. It was relaxed in ωB97X-D3(BJ), in PySCF.", "cross_section": "The binary-encounter-Bethe (BEB) model of Kim and Rudd (Phys. Rev. A 50, 3954), a formula with no fitted constant, on the binding and kinetic energies of Hartree–Fock orbitals from PySCF 2.15.1. Those are in def2-TZVP. The level with the largest share (95%) of the orbital that ωB97X-D3(BJ)'s ion lacks is moved to ωB97M-V's vertical ionisation energy, as is any that lies above that, and the others keep Hartree–Fock's energies, which are often too deep. The rates depend strongly on those levels, so they're rougher than the peak. It's the total over all the ions that a collision gives, but leaves out excitation followed by autoionisation. Orbitals of like energies are listed together.", "on_G₀W₀'s_levels": "The same sum, on ωB97X-D3(BJ)'s orbitals in that basis, with their binding energies from PySCF's G₀W₀ (density-fitted, by analytic continuation), and with no level moved. Each estimates a band of the photoelectron spectrum, without spin–orbit coupling, though beyond about 20 eV a real band often breaks up into satellites. Levels that DFT puts deeper than 40 eV only keep DFT's energies, and are marked so. A level's make-up is Löwdin's, in the free atoms' orbitals.", "dipole_and_polarisability": "ωB97M-V without its VV10 term, in PySCF, with all electrons in x2c-TZVPPall and diffuse functions. The polarisability is the electronic part alone, from the dipole in small static fields."}, "checks_against_measurements": ["On 13 measured peak cross sections of main-group molecules (etchants, CO2 and halides of Si, Ga, Ge and Sn), BEB on Hartree–Fock's levels is off by a mean of 1.54 Å² (20.6%), and it misses the limits that were set beforehand (20% in values, 50% in their differences, and 85% of those with the right sign). Its mean signed error is -9.8%, and its largest is 3.71 Å². Its differences between related molecules are 38% off, and 10 of the 11 that are clearly not zero have the right sign. On those 13, BEB on G₀W₀'s levels is off by 22.7%, and misses the limits too. On 7 more (alcohols, oxides of nitrogen and C2H2), which are too few to judge, the two are off by 12.5% and 20.6%, or 16.1% and 19.5% with a rough value for SiMe4.", "The rates, and the cross sections away from the peak, aren't checked.", "On 240 measured photoelectron bands up to 20 eV, of 50 small closed-shell molecules with no metal (matched in order), G₀W₀ is off by a mean of 0.24 eV (1.6%) and at most 1.0 eV, which passes the limit of 3% that was set beforehand. On 58 measured first bands of closed shells, many with heavy atoms, G₀W₀ is off by a mean of 0.15 eV (1.3%) and at most 0.5 eV, which passes the limit of 3% that was set beforehand. Radicals' aren't checked.", "On 16 measured polarisabilities (of hydrides, halides, three metallocenes and OsO4), ωB97M-V is off by a mean of 0.31 Å³ (3.6%), which passes the limit of 6% that was set beforehand, as do its trends. Its mean signed error is -2.2%, and its largest is 0.93 Å³. Its differences between related molecules are 11% off, and 23 of the 23 that are clearly not zero have the right sign."], "vertical_ionisation_energy_eV": {"ωB97M-V": 11.46, "PBE0-D3(BJ)": 11.25, "r²SCAN-D4": 11.0, "B2GP-PLYP-D3(BJ)": 11.54, "CCSD(T)": 11.76}, "Hartree–Fock_orbitals_[binding_eV,kinetic_eV,electrons]": [[12.9, 42.7, 4, "moved to the ionisation energy"], [14.2, 28.5, 2], [14.6, 35.0, 4], [15.0, 40.7, 2], [15.9, 37.7, 4], [17.9, 42.6, 2], [18.1, 59.1, 4], [21.3, 52.6, 2], [25.8, 35.3, 4], [29.5, 41.0, 2], [42.6, 99.8, 2], [306.0, 435.9, 8], [714.5, 1013.4, 2]], "BEB_cross_section_Å²": {"12 eV": 0.084, "15 eV": 0.667, "20 eV": 2.83, "30 eV": 6.55, "50 eV": 10.1, "70 eV": 11.1, "100 eV": 11.1, "200 eV": 9.13, "500 eV": 5.51, "1000 eV": 3.38}, "its_peak": {"eV": 84, "Å²": 11.2}, "BEB_rate_coefficient_for_Maxwellian_electrons_m³_per_s": {"kT = 2 eV": {"value": 1.1e-16, "with_the_methods'_highest_and_lowest_ionisation_energies": [9.4e-17, 1.3e-16]}, "kT = 3 eV": {"value": 1.2e-15, "with_the_methods'_highest_and_lowest_ionisation_energies": [1.1e-15, 1.3e-15]}, "kT = 5 eV": {"value": 9.9e-15, "with_the_methods'_highest_and_lowest_ionisation_energies": [9.5e-15, 1.1e-14]}, "kT = 10 eV": {"value": 6.3e-14, "with_the_methods'_highest_and_lowest_ionisation_energies": [6.2e-14, 6.6e-14]}}, "on_G₀W₀'s_levels": {"G₀W₀_levels_[binding_eV,kinetic_eV,electrons,make-up]": [[11.9, 54.7, 4, "54% C 2p, 30% F 2p"], [13.5, 29.2, 2, "57% C 2p, 41% H 1s"], [13.6, 43.5, 4, "43% C 2p, 31% H 1s"], [14.1, 45.1, 2, "45% C 2p, 27% H 1s"], [14.7, 37.5, 4, "50% C 2p, 28% H 1s"], [16.3, 41.2, 4, "53% C 2p, 24% F 2p"], [16.6, 41.7, 2, "51% C 2p, 21% F 2p"], [19.3, 53.4, 2, "29% F 2p, 22% C 2s"], [22.9, 36.0, 4, "47% C 2s, 31% H 1s"], [25.8, 42.5, 2, "59% C 2s"], [36.6, 98.8, 2, "79% F 2s"], [280.0, 435.5, 8, "99% C 1s", "DFT's"], [672.8, 1012.8, 2, "100% F 1s", "DFT's"]], "BEB_cross_section_Å²": {"12 eV": 0.00784, "15 eV": 0.697, "20 eV": 3.19, "30 eV": 7.28, "50 eV": 11.0, "70 eV": 12.0, "100 eV": 12.0, "200 eV": 9.85, "500 eV": 5.93, "1000 eV": 3.63}, "its_peak": {"eV": 82, "Å²": 12.1}, "BEB_rate_coefficient_for_Maxwellian_electrons_m³_per_s": {"kT = 2 eV": 1e-16, "kT = 3 eV": 1.2e-15, "kT = 5 eV": 1.1e-14, "kT = 10 eV": 7e-14}, "agreement": "Its first level, at 11.93 eV, is 4% above ωB97M-V's vertical ionisation energy without its spin–orbit shift. Its peak is 8% above that on Hartree–Fock's levels, and its rate at kT = 3 eV is 5% above theirs."}, "in_ωB97M-V": {"dipole_moment_D": 1.99, "mean_polarisability_Å³": 7.98}, "atoms_in_ωB97X-D3(BJ)_Å": "C 0.000 0.000 0.000; C 0.327 -1.346 0.636; C -0.479 -2.482 0.019; C 1.823 -1.634 0.632; F -0.067 -1.260 1.994; H 0.283 0.001 -1.064; H -1.078 0.207 0.075; H 0.548 0.807 0.509; H -1.556 -2.272 0.094; H -0.269 -3.427 0.542; H -0.219 -2.605 -1.044; H 2.031 -2.579 1.155; H 2.369 -0.824 1.139; H 2.196 -1.715 -0.401", "run_times": ["ωB97X-D3(BJ) relaxations of a neutral species, with its vibrations, and its single points in four functionals and with spin–orbit coupling, and its ions at that structure, its Hartree–Fock orbitals and its dipole in small fields, in PySCF (14 atoms): 392 s on 4 vCPUs (AMD EPYC).", "ωB97X-D3(BJ) single points of a neutral and its cation, with the neutral's Hartree–Fock orbitals and G0W0 levels, in PySCF (14 atoms): 45 s on 4 vCPUs (AMD EPYC)."]}